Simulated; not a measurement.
{"material": "amorphous Zr₀.₈La₀.₂O₁.₆₃N₀.₁₈ on GaN", "family": "amorphous insulators on GaN and silicon carbide", "design": {"channel": "GaN", "host": "Zr", "guest": "La", "share": 0.2, "nitrogen": 0.1}, "what": "one periodic stack of amorphous Zr₀.₈La₀.₂O₁.₆₃N₀.₁₈ and GaN(0001), with two interfaces", "formula": "Ga120La7Zr28H18N127O65", "method": "Quenched from the melt with the learned potential PET-MAD, and partly relaxed in r²SCAN with the channel's inner planes held. The barriers use this stack's line-up, HSE06 edges for the channel, and dielectric-dependent PBE0 edges for the vibrating glass. The channel is two mirrored halves, whose backs are capped with hydrogen and face each other across a gap.", "check_against_measurements": {"summary": "Barriers for holes were compared with 18 photoemission values from three groups, mostly of simple oxides on GaN. A change of insulator within one group's values was 0.63 eV off, against 1.03 eV for predicting no change, but among the metal oxides alone it was hardly better than predicting no change. Barriers for electrons failed the same check (1.6 eV off, no better than no change), and oxynitrides, the interface's own dipole and the other properties are unchecked.", "properties": {"barrier for holes": {"bar": "missed, with an error in a change of 0.63 eV, where 0.5 was allowed and predicting no change gives 1.03", "least_change_taken_as_resolved": "0.65 eV"}}, "failed": {"barrier for electrons": "an error in a change of 1.63 eV, against a bar of 0.50 and 1.60 for predicting no change"}}, "known_limit": "Against 12 measured cases on GaN and SiC, ten of this method's conduction edges were within about 0.8 eV, as often high as low. MgO's was about 3 eV too low, and that of an oxide of Al and Ti 1.5 eV too high. So a change in the barrier for electrons between insulators was no better than predicting none.", "caveats": ["By our own rule, a cell is partly crystallised if its cations' strongest Bragg peak is over half a perfect crystal's. Glassy ones have 0.15 to 0.4 of it, and some lie between.", "The hybrid's gaps of these glasses can miss those of real films by about 2 eV either way. Silica's is 9.9 eV against a measured 8.9 (Afanas'ev and Stesmans, 2000), and MgO's barriers on GaN are 2.3 eV for holes and 0.1 for electrons, against a measured 1.2 and 2.8 (Supardan and colleagues, 2019)."], "against_photoemission": "This very pair wasn't compared. In the check's ZrO₂ on GaN, the insulator's conduction edge over the channel's valence edge is 0.32 eV below one group's measured value, and the barrier for holes is 0.75 eV above one group's measured value. Nitrogen moves the valence edge, and this design may miss by another amount.", "quench_ps": 13.8, "partly_crystallised": false, "strongest_bragg_peak_of_the_cations": 0.329, "barriers_ev": {"electrons": 1.151, "holes": 0.319}, "r2scan_gap_at_one_k_point_ev": 2.171, "largest_force_left_ev_angstrom": 0.032, "structure_from_learned_potential": {"lattice_angstrom": [[9.567, 5.524, 0.0], [-9.567, 5.524, 0.0], [0.0, 0.0, 44.987]], "sites_fractional": [["Ga", 0.0023, 0.5022, 0.623], ["Ga", 0.1717, 0.8343, 0.6236], ["Ga", 0.0043, 0.0041, 0.6238], ["Ga", 0.1722, 0.3332, 0.6252], ["Ga", 0.3325, 0.6632, 0.6218], ["Ga", 0.3379, 0.1685, 0.6208], ["Ga", 0.5048, 0.5077, 0.625], ["Ga", 0.6742, 0.8388, 0.6247], ["Ga", 0.5008, 0.9977, 0.6229], ["Ga", 0.6695, 0.3325, 0.6234], ["Ga", 0.8343, 0.6659, 0.6234], ["Ga", 0.8387, 0.1721, 0.6223], ["N", 0.1674, 0.6671, 0.6086], ["N", 0.3348, 0.9993, 0.6083], ["N", 0.1695, 0.167, 0.6087], ["N", 0.3367, 0.4991, 0.609], ["N", 0.5041, 0.8311, 0.6098], ["N", 0.5058, 0.3401, 0.6103], ["N", 0.6715, 0.6716, 0.6098], ["N", 0.8379, 0.0042, 0.6095], ["N", 0.6684, 0.1658, 0.609], ["N", 0.8336, 0.4999, 0.6092], ["N", 0.0026, 0.8349, 0.6108], ["N", 0.0073, 0.3378, 0.6098], ["Ga", 0.1666, 0.6667, 0.5655], ["Ga", 0.3332, 0.9993, 0.5654], ["Ga", 0.1666, 0.1669, 0.5657], ["Ga", 0.3337, 0.4993, 0.566], ["Ga", 0.501, 0.833, 0.5661], ["Ga", 0.5013, 0.3352, 0.5662], ["Ga", 0.6669, 0.6673, 0.5662], ["Ga", 0.8338, 0.0002, 0.566], ["Ga", 0.6668, 0.1665, 0.5657], ["Ga", 0.8333, 0.4999, 0.5658], ["Ga", 0.0006, 0.8338, 0.5665], ["Ga", 0.0018, 0.3342, 0.5661], ["N", 0.0, 0.5, 0.5517], ["N", 0.1667, 0.8333, 0.5517], ["N", 0.0, 0.0, 0.5517], ["N", 0.1667, 0.3333, 0.5517], ["N", 0.3333, 0.6667, 0.5517], ["N", 0.3333, 0.1667, 0.5517], ["N", 0.5, 0.5, 0.5517], ["N", 0.6667, 0.8333, 0.5517], ["N", 0.5, 0.0, 0.5517], ["N", 0.6667, 0.3333, 0.5517], ["N", 0.8333, 0.6667, 0.5517], ["N", 0.8333, 0.1667, 0.5517], ["Ga", 0.0, 0.5, 0.5082], ["Ga", 0.1667, 0.8333, 0.5082], ["Ga", 0.0, 0.0, 0.5082], ["Ga", 0.1667, 0.3333, 0.5082], ["Ga", 0.3333, 0.6667, 0.5082], ["Ga", 0.3333, 0.1667, 0.5082], ["Ga", 0.5, 0.5, 0.5082], ["Ga", 0.6667, 0.8333, 0.5082], ["Ga", 0.5, 0.0, 0.5082], ["Ga", 0.6667, 0.3333, 0.5082], ["Ga", 0.8333, 0.6667, 0.5082], ["Ga", 0.8333, 0.1667, 0.5082], ["N", 0.1667, 0.6667, 0.494], ["N", 0.3333, 1.0, 0.494], ["N", 0.1667, 0.1667, 0.494], ["N", 0.3333, 0.5, 0.494], ["N", 0.5, 0.8333, 0.494], ["N", 0.5, 0.3333, 0.494], ["N", 0.6667, 0.6667, 0.494], ["N", 0.8333, 1.0, 0.494], ["N", 0.6667, 0.1667, 0.494], ["N", 0.8333, 0.5, 0.494], ["N", 0.0, 0.8333, 0.494], ["N", 1.0, 0.3333, 0.494], ["Ga", 0.1667, 0.6667, 0.4505], ["Ga", 0.3333, 1.0, 0.4505], ["Ga", 0.1667, 0.1667, 0.4505], ["Ga", 0.3333, 0.5, 0.4505], ["Ga", 0.5, 0.8333, 0.4505], ["Ga", 0.5, 0.3333, 0.4505], ["Ga", 0.6667, 0.6667, 0.4505], ["Ga", 0.8333, 1.0, 0.4505], ["Ga", 0.6667, 0.1667, 0.4505], ["Ga", 0.8333, 0.5, 0.4505], ["Ga", 0.0, 0.8333, 0.4505], ["Ga", 1.0, 0.3333, 0.4505], ["N", 0.0, 0.5, 0.4363], ["N", 0.1667, 0.8333, 0.4363], ["N", 0.0, 0.0, 0.4363], ["N", 0.1667, 0.3333, 0.4363], ["N", 0.3333, 0.6667, 0.4363], ["N", 0.3333, 0.1667, 0.4363], ["N", 0.5, 0.5, 0.4363], ["N", 0.6667, 0.8333, 0.4363], ["N", 0.5, 0.0, 0.4363], ["N", 0.6667, 0.3333, 0.4363], ["N", 0.8333, 0.6667, 0.4363], ["N", 0.8333, 0.1667, 0.4363], ["Ga", 0.0, 0.5, 0.3928], ["Ga", 0.1667, 0.8333, 0.3928], ["Ga", 0.0, 0.0, 0.3928], ["Ga", 0.1667, 0.3333, 0.3928], ["Ga", 0.3333, 0.6667, 0.3928], ["Ga", 0.3333, 0.1667, 0.3928], ["Ga", 0.5, 0.5, 0.3928], ["Ga", 0.6667, 0.8333, 0.3928], ["Ga", 0.5, 0.0, 0.3928], ["Ga", 0.6667, 0.3333, 0.3928], ["Ga", 0.8333, 0.6667, 0.3928], ["Ga", 0.8333, 0.1667, 0.3928], ["N", 0.1667, 0.6667, 0.3785], ["N", 0.3333, 1.0, 0.3785], ["N", 0.1667, 0.1667, 0.3785], ["N", 0.3333, 0.5, 0.3785], ["N", 0.5, 0.8333, 0.3785], ["N", 0.5, 0.3333, 0.3785], ["N", 0.6667, 0.6667, 0.3785], ["N", 0.8333, 1.0, 0.3785], ["N", 0.6667, 0.1667, 0.3785], ["N", 0.8333, 0.5, 0.3785], ["N", 0.0, 0.8333, 0.3785], ["N", 1.0, 0.3333, 0.3785], ["H", 0.3333, 1.0, 0.3559], ["H", 0.1667, 0.1667, 0.3559], ["H", 0.3333, 0.5, 0.3559], ["H", 0.5, 0.8333, 0.3559], ["H", 0.6667, 0.6667, 0.3559], ["H", 0.6667, 0.1667, 0.3559], ["H", 0.8333, 0.5, 0.3559], ["H", 0.0, 0.8333, 0.3559], ["H", 1.0, 0.3333, 0.3559], ["Ga", 0.9997, 0.4962, 0.0003], ["Ga", 0.1682, 0.8323, 0.0107], ["Ga", 0.9962, 0.9999, 0.0006], ["Ga", 0.1657, 0.3277, 0.9973], ["Ga", 0.3339, 0.6624, 0.9988], ["Ga", 0.3246, 0.1591, 0.9996], ["Ga", 0.4986, 0.4998, 0.0009], ["Ga", 0.6631, 0.8343, 0.9991], ["Ga", 0.5012, 0.9988, 0.0007], ["Ga", 0.6511, 0.3277, 0.9996], ["Ga", 0.8396, 0.6655, 1.0], ["Ga", 0.8315, 0.1683, 0.9984], ["N", 0.1673, 0.6635, 0.0143], ["N", 0.3356, 0.9994, 0.0157], ["N", 0.163, 0.1628, 0.0147], ["N", 0.33, 0.4977, 0.0142], ["N", 0.4957, 0.8288, 0.0145], ["N", 0.4891, 0.3286, 0.0147], ["N", 0.6711, 0.6686, 0.0133], ["N", 0.8289, 0.0001, 0.0137], ["N", 0.6649, 0.1682, 0.0139], ["N", 0.8284, 0.4924, 0.0132], ["N", 0.0011, 0.834, 0.0156], ["N", 0.0014, 0.3315, 0.0137], ["Ga", 0.1672, 0.6634, 0.0589], ["Ga", 0.3365, 0.003, 0.0592], ["Ga", 0.1666, 0.1671, 0.0575], ["Ga", 0.3323, 0.499, 0.0573], ["Ga", 0.4995, 0.8323, 0.0576], ["Ga", 0.4988, 0.3329, 0.0579], ["Ga", 0.6671, 0.6674, 0.0571], ["Ga", 0.8322, 0.0003, 0.0573], ["Ga", 0.6676, 0.1676, 0.0573], ["Ga", 0.8323, 0.4984, 0.0572], ["Ga", 0.9977, 0.8337, 0.0592], ["Ga", 0.0006, 0.3321, 0.057], ["N", 0.0, 0.5, 0.072], ["N", 0.1667, 0.8333, 0.072], ["N", 0.0, 0.0, 0.072], ["N", 0.1667, 0.3333, 0.072], ["N", 0.3333, 0.6667, 0.072], ["N", 0.3333, 0.1667, 0.072], ["N", 0.5, 0.5, 0.072], ["N", 0.6667, 0.8333, 0.072], ["N", 0.5, 0.0, 0.072], ["N", 0.6667, 0.3333, 0.072], ["N", 0.8333, 0.6667, 0.072], ["N", 0.8333, 0.1667, 0.072], ["Ga", 0.0, 0.5, 0.1155], ["Ga", 0.1667, 0.8333, 0.1155], ["Ga", 0.0, 0.0, 0.1155], ["Ga", 0.1667, 0.3333, 0.1155], ["Ga", 0.3333, 0.6667, 0.1155], ["Ga", 0.3333, 0.1667, 0.1155], ["Ga", 0.5, 0.5, 0.1155], ["Ga", 0.6667, 0.8333, 0.1155], ["Ga", 0.5, 0.0, 0.1155], ["Ga", 0.6667, 0.3333, 0.1155], ["Ga", 0.8333, 0.6667, 0.1155], ["Ga", 0.8333, 0.1667, 0.1155], ["N", 0.1667, 0.6667, 0.1297], ["N", 0.3333, 1.0, 0.1297], ["N", 0.1667, 0.1667, 0.1297], ["N", 0.3333, 0.5, 0.1297], ["N", 0.5, 0.8333, 0.1297], ["N", 0.5, 0.3333, 0.1297], ["N", 0.6667, 0.6667, 0.1297], ["N", 0.8333, 1.0, 0.1297], ["N", 0.6667, 0.1667, 0.1297], ["N", 0.8333, 0.5, 0.1297], ["N", 0.0, 0.8333, 0.1297], ["N", 1.0, 0.3333, 0.1297], ["Ga", 0.1667, 0.6667, 0.1732], ["Ga", 0.3333, 1.0, 0.1732], ["Ga", 0.1667, 0.1667, 0.1732], ["Ga", 0.3333, 0.5, 0.1732], ["Ga", 0.5, 0.8333, 0.1732], ["Ga", 0.5, 0.3333, 0.1732], ["Ga", 0.6667, 0.6667, 0.1732], ["Ga", 0.8333, 1.0, 0.1732], ["Ga", 0.6667, 0.1667, 0.1732], ["Ga", 0.8333, 0.5, 0.1732], ["Ga", 0.0, 0.8333, 0.1732], ["Ga", 1.0, 0.3333, 0.1732], ["N", 0.0, 0.5, 0.1874], ["N", 0.1667, 0.8333, 0.1874], ["N", 0.0, 0.0, 0.1874], ["N", 0.1667, 0.3333, 0.1874], ["N", 0.3333, 0.6667, 0.1874], ["N", 0.3333, 0.1667, 0.1874], ["N", 0.5, 0.5, 0.1874], ["N", 0.6667, 0.8333, 0.1874], ["N", 0.5, 0.0, 0.1874], ["N", 0.6667, 0.3333, 0.1874], ["N", 0.8333, 0.6667, 0.1874], ["N", 0.8333, 0.1667, 0.1874], ["Ga", 0.0, 0.5, 0.2309], ["Ga", 0.1667, 0.8333, 0.2309], ["Ga", 0.0, 0.0, 0.2309], ["Ga", 0.1667, 0.3333, 0.2309], ["Ga", 0.3333, 0.6667, 0.2309], ["Ga", 0.3333, 0.1667, 0.2309], ["Ga", 0.5, 0.5, 0.2309], ["Ga", 0.6667, 0.8333, 0.2309], ["Ga", 0.5, 0.0, 0.2309], ["Ga", 0.6667, 0.3333, 0.2309], ["Ga", 0.8333, 0.6667, 0.2309], ["Ga", 0.8333, 0.1667, 0.2309], ["N", 0.1667, 0.6667, 0.2452], ["N", 0.3333, 1.0, 0.2452], ["N", 0.1667, 0.1667, 0.2452], ["N", 0.3333, 0.5, 0.2452], ["N", 0.5, 0.8333, 0.2452], ["N", 0.5, 0.3333, 0.2452], ["N", 0.6667, 0.6667, 0.2452], ["N", 0.8333, 1.0, 0.2452], ["N", 0.6667, 0.1667, 0.2452], ["N", 0.8333, 0.5, 0.2452], ["N", 0.0, 0.8333, 0.2452], ["N", 1.0, 0.3333, 0.2452], ["H", 0.3333, 1.0, 0.2678], ["H", 0.1667, 0.1667, 0.2678], ["H", 0.3333, 0.5, 0.2678], ["H", 0.5, 0.8333, 0.2678], ["H", 0.6667, 0.6667, 0.2678], ["H", 0.6667, 0.1667, 0.2678], ["H", 0.8333, 0.5, 0.2678], ["H", 0.0, 0.8333, 0.2678], ["H", 1.0, 0.3333, 0.2678], ["O", 0.0317, 0.0932, 0.7211], ["O", 0.5075, 0.9927, 0.9607], ["O", 0.838, 0.7847, 0.7852], ["Zr", 0.8373, 0.3429, 0.6915], ["O", 0.1914, 0.4923, 0.9043], ["O", 0.1785, 0.497, 0.7837], ["O", 0.3563, 0.2902, 0.7767], ["O", 0.2341, 0.0698, 0.9021], ["O", 0.7201, 0.8646, 0.6664], ["O", 0.9931, 0.5907, 0.7817], ["Zr", 0.8789, 0.4215, 0.8109], ["Zr", 0.0404, 0.7753, 0.8071], ["O", 0.8158, 0.1769, 0.7182], ["N", 0.3357, 0.1148, 0.7198], ["Zr", 0.3226, 0.9731, 0.7494], ["O", 0.6724, 0.2837, 0.824], ["La", 0.6938, 0.1709, 0.8681], ["Zr", 0.3592, 0.8141, 0.6893], ["O", 0.3415, 0.766, 0.7637], ["O", 0.2204, 0.7989, 0.816], ["O", 0.0149, 0.0318, 0.6656], ["O", 0.5225, 0.5559, 0.6659], ["Zr", 0.8712, 0.5966, 0.8709], ["O", 0.5486, 0.1666, 0.9063], ["Zr", 0.4928, 0.1403, 0.6887], ["Zr", 0.4895, 0.2735, 0.8093], ["N", 0.9333, 0.2795, 0.8293], ["O", 0.4193, 0.3817, 0.9048], ["O", 0.1876, 0.4867, 0.7235], ["Zr", 0.4957, 0.859, 0.932], ["O", 0.3307, 0.6516, 0.956], ["O", 0.8379, 0.602, 0.825], ["Zr", 0.663, 0.1462, 0.7503], ["O", 0.6046, 0.3207, 0.9587], ["O", 0.007, 0.5269, 0.8493], ["Zr", 0.941, 0.909, 0.7512], ["O", 0.8304, 0.2667, 0.7772], ["O", 0.7549, 0.0011, 0.8421], ["Zr", 0.1653, 0.0711, 0.8615], ["O", 0.829, 0.6588, 0.6656], ["La", 0.7104, 0.6885, 0.9341], ["O", 0.6623, 0.9866, 0.7755], ["Zr", 0.6568, 0.6242, 0.8045], ["O", 0.0949, 0.2007, 0.871], ["Zr", 0.3364, 0.4725, 0.9344], ["O", 0.291, 0.8224, 0.9222], ["Zr", 0.004, 0.6834, 0.6912], ["O", 0.7213, 0.6496, 0.8812], ["O", 0.6696, 0.306, 0.6651], ["Zr", 0.4339, 0.2212, 0.9271], ["O", 0.3494, 0.1621, 0.662], ["O", 0.1912, 0.7743, 0.7204], ["La", 0.8028, 0.3581, 0.9338], ["O", 0.5056, 0.518, 0.9603], ["O", 0.536, 0.4456, 0.8336], ["Zr", 0.8391, 0.1042, 0.8037], ["O", 0.9896, 0.9836, 0.9602], ["O", 0.8814, 0.6811, 0.9604], ["O", 0.9721, 0.5036, 0.664], ["O", 0.5287, 0.6681, 0.7776], ["Zr", 0.3332, 0.5012, 0.6908], ["La", 0.1051, 0.8942, 0.9356], ["Zr", 0.859, 0.0409, 0.6914], ["O", 0.9131, 0.7744, 0.7162], ["O", 0.6019, 0.5411, 0.7226], ["O", 0.0341, 0.8798, 0.8452], ["O", 0.7494, 0.8765, 0.7255], ["O", 0.9802, 0.0815, 0.781], ["O", 0.3036, 0.102, 0.9603], ["Zr", 0.0716, 0.3751, 0.863], ["O", 0.909, 0.2798, 0.8951], ["La", 0.9793, 0.1432, 0.9259], ["O", 0.1709, 0.809, 0.665], ["La", 0.1656, 0.304, 0.7608], ["N", 0.1855, 0.3181, 0.9561], ["O", 0.2859, 0.4904, 0.849], ["Zr", 0.698, 0.6933, 0.6938], ["N", 0.4932, 0.978, 0.7252], ["O", 0.511, 0.6781, 0.9024], ["O", 0.8676, 0.9113, 0.9018], ["O", 0.8555, 0.19, 0.6639], ["La", 0.3444, 0.6775, 0.814], ["Zr", 0.7026, 0.8473, 0.8731], ["O", 0.3263, 0.3463, 0.7192], ["O", 0.1149, 0.9042, 0.768], ["Zr", 0.4753, 0.5322, 0.8664], ["Zr", 0.5005, 0.3515, 0.7418], ["O", 0.4689, 0.7153, 0.7087], ["O", 0.306, 0.6427, 0.6629], ["N", 0.5784, 0.7028, 0.8387], ["O", 0.0062, 0.6615, 0.9068], ["O", 0.8392, 0.1909, 0.9578], ["O", 0.3326, 0.1507, 0.8365], ["O", 0.6434, 0.2875, 0.7215], ["O", 0.4891, 0.1374, 0.7732], ["N", 0.4791, 0.98, 0.6643], ["Zr", 0.1525, 0.6219, 0.9262], ["Zr", 0.5402, 0.8108, 0.7484], ["O", 0.6237, 0.9542, 0.8963], ["O", 0.6387, 0.8305, 0.9581], ["O", 0.9486, 0.5161, 0.7195], ["O", 0.623, 0.4444, 0.7791], ["Zr", 0.2036, 0.1687, 0.6896], ["Zr", 0.1355, 0.599, 0.7504], ["O", 0.7556, 0.4125, 0.8858], ["O", 0.0216, 0.5149, 0.9594], ["N", 0.2072, 0.3308, 0.6662]]}, "structure_after_r2scan": {"lattice_angstrom": [[9.567, 5.524, 0.0], [-9.567, 5.524, 0.0], [0.0, 0.0, 44.987]], "sites_fractional": [["Ga", 0.0005, 0.5022, 0.6234], ["Ga", 0.1692, 0.8337, 0.6238], ["Ga", 0.0023, 0.0039, 0.6241], ["Ga", 0.1713, 0.3332, 0.6256], ["Ga", 0.3307, 0.6628, 0.6222], ["Ga", 0.3357, 0.1676, 0.6211], ["Ga", 0.5032, 0.5078, 0.6251], ["Ga", 0.6725, 0.8385, 0.6248], ["Ga", 0.4985, 0.997, 0.6233], ["Ga", 0.6673, 0.3316, 0.6236], ["Ga", 0.832, 0.6652, 0.6237], ["Ga", 0.8374, 0.1722, 0.6225], ["N", 0.1659, 0.6669, 0.6087], ["N", 0.3329, 0.9988, 0.6083], ["N", 0.168, 0.1666, 0.6088], ["N", 0.3356, 0.4994, 0.609], ["N", 0.5024, 0.8308, 0.6099], ["N", 0.5039, 0.3395, 0.6103], ["N", 0.6701, 0.6717, 0.6097], ["N", 0.8365, 0.0043, 0.6095], ["N", 0.6667, 0.1653, 0.6091], ["N", 0.8317, 0.4993, 0.6092], ["N", 0.0005, 0.8344, 0.6108], ["N", 0.0061, 0.338, 0.6098], ["Ga", 0.1664, 0.6666, 0.5657], ["Ga", 0.333, 0.9993, 0.5655], ["Ga", 0.1663, 0.1669, 0.5659], ["Ga", 0.3335, 0.4993, 0.5662], ["Ga", 0.5008, 0.8329, 0.5663], ["Ga", 0.5011, 0.3352, 0.5664], ["Ga", 0.6669, 0.6674, 0.5664], ["Ga", 0.8336, 0.0003, 0.5661], ["Ga", 0.6665, 0.1664, 0.5659], ["Ga", 0.833, 0.4999, 0.566], ["Ga", 0.0002, 0.8338, 0.5667], ["Ga", 0.0018, 0.3345, 0.5664], ["N", 0.0, 0.5, 0.5517], ["N", 0.1667, 0.8333, 0.5517], ["N", 0.0, 0.0, 0.5517], ["N", 0.1667, 0.3333, 0.5517], ["N", 0.3333, 0.6667, 0.5517], ["N", 0.3333, 0.1667, 0.5517], ["N", 0.5, 0.5, 0.5517], ["N", 0.6667, 0.8333, 0.5517], ["N", 0.5, 0.0, 0.5517], ["N", 0.6667, 0.3333, 0.5517], ["N", 0.8333, 0.6667, 0.5517], ["N", 0.8333, 0.1667, 0.5517], ["Ga", 0.0, 0.5, 0.5082], ["Ga", 0.1667, 0.8333, 0.5082], ["Ga", 0.0, 0.0, 0.5082], ["Ga", 0.1667, 0.3333, 0.5082], ["Ga", 0.3333, 0.6667, 0.5082], ["Ga", 0.3333, 0.1667, 0.5082], ["Ga", 0.5, 0.5, 0.5082], ["Ga", 0.6667, 0.8333, 0.5082], ["Ga", 0.5, 0.0, 0.5082], ["Ga", 0.6667, 0.3333, 0.5082], ["Ga", 0.8333, 0.6667, 0.5082], ["Ga", 0.8333, 0.1667, 0.5082], ["N", 0.1667, 0.6667, 0.494], ["N", 0.3333, 1.0, 0.494], ["N", 0.1667, 0.1667, 0.494], ["N", 0.3333, 0.5, 0.494], ["N", 0.5, 0.8333, 0.494], ["N", 0.5, 0.3333, 0.494], ["N", 0.6667, 0.6667, 0.494], ["N", 0.8333, 1.0, 0.494], ["N", 0.6667, 0.1667, 0.494], ["N", 0.8333, 0.5, 0.494], ["N", 0.0, 0.8333, 0.494], ["N", 1.0, 0.3333, 0.494], ["Ga", 0.1667, 0.6667, 0.4505], ["Ga", 0.3333, 1.0, 0.4505], ["Ga", 0.1667, 0.1667, 0.4505], ["Ga", 0.3333, 0.5, 0.4505], ["Ga", 0.5, 0.8333, 0.4505], ["Ga", 0.5, 0.3333, 0.4505], ["Ga", 0.6667, 0.6667, 0.4505], ["Ga", 0.8333, 1.0, 0.4505], ["Ga", 0.6667, 0.1667, 0.4505], ["Ga", 0.8333, 0.5, 0.4505], ["Ga", 0.0, 0.8333, 0.4505], ["Ga", 1.0, 0.3333, 0.4505], ["N", 0.0, 0.5, 0.4363], ["N", 0.1667, 0.8333, 0.4363], ["N", 0.0, 0.0, 0.4363], ["N", 0.1667, 0.3333, 0.4363], ["N", 0.3333, 0.6667, 0.4363], ["N", 0.3333, 0.1667, 0.4363], ["N", 0.5, 0.5, 0.4363], ["N", 0.6667, 0.8333, 0.4363], ["N", 0.5, 0.0, 0.4363], ["N", 0.6667, 0.3333, 0.4363], ["N", 0.8333, 0.6667, 0.4363], ["N", 0.8333, 0.1667, 0.4363], ["Ga", 0.0, 0.5, 0.3928], ["Ga", 0.1667, 0.8333, 0.3928], ["Ga", 0.0, 0.0, 0.3928], ["Ga", 0.1667, 0.3333, 0.3928], ["Ga", 0.3333, 0.6667, 0.3928], ["Ga", 0.3333, 0.1667, 0.3928], ["Ga", 0.5, 0.5, 0.3928], ["Ga", 0.6667, 0.8333, 0.3928], ["Ga", 0.5, 0.0, 0.3928], ["Ga", 0.6667, 0.3333, 0.3928], ["Ga", 0.8333, 0.6667, 0.3928], ["Ga", 0.8333, 0.1667, 0.3928], ["N", 0.1667, 0.6667, 0.3785], ["N", 0.3333, 1.0, 0.3785], ["N", 0.1667, 0.1667, 0.3785], ["N", 0.3333, 0.5, 0.3785], ["N", 0.5, 0.8333, 0.3785], ["N", 0.5, 0.3333, 0.3785], ["N", 0.6667, 0.6667, 0.3785], ["N", 0.8333, 1.0, 0.3785], ["N", 0.6667, 0.1667, 0.3785], ["N", 0.8333, 0.5, 0.3785], ["N", 0.0, 0.8333, 0.3785], ["N", 1.0, 0.3333, 0.3785], ["H", 0.3333, 1.0, 0.3559], ["H", 0.1667, 0.1667, 0.3559], ["H", 0.3333, 0.5, 0.3559], ["H", 0.5, 0.8333, 0.3559], ["H", 0.6667, 0.6667, 0.3559], ["H", 0.6667, 0.1667, 0.3559], ["H", 0.8333, 0.5, 0.3559], ["H", 0.0, 0.8333, 0.3559], ["H", 1.0, 0.3333, 0.3559], ["Ga", 0.0007, 0.4977, 0.0001], ["Ga", 0.1688, 0.8338, 0.0103], ["Ga", 0.9956, 0.0005, 1.0], ["Ga", 0.1658, 0.3281, 0.9969], ["Ga", 0.3344, 0.664, 0.9988], ["Ga", 0.3247, 0.1595, 0.9994], ["Ga", 0.499, 0.5011, 0.0007], ["Ga", 0.6636, 0.8355, 0.9989], ["Ga", 0.5016, 0.0, 0.0005], ["Ga", 0.6509, 0.3279, 0.9992], ["Ga", 0.8383, 0.6645, 0.9997], ["Ga", 0.8314, 0.1711, 0.9981], ["N", 0.1681, 0.6651, 0.0144], ["N", 0.3362, 0.0006, 0.0158], ["N", 0.1628, 0.1628, 0.0145], ["N", 0.3305, 0.4987, 0.014], ["N", 0.4964, 0.8299, 0.0144], ["N", 0.4893, 0.3295, 0.0145], ["N", 0.6712, 0.6696, 0.0134], ["N", 0.8292, 0.0021, 0.0135], ["N", 0.6648, 0.1693, 0.0141], ["N", 0.8286, 0.4925, 0.0132], ["N", 0.0005, 0.834, 0.0152], ["N", 0.0022, 0.3331, 0.0137], ["Ga", 0.1673, 0.6637, 0.0586], ["Ga", 0.3367, 0.0031, 0.059], ["Ga", 0.1664, 0.1671, 0.0573], ["Ga", 0.3322, 0.499, 0.0571], ["Ga", 0.4996, 0.8325, 0.0574], ["Ga", 0.4987, 0.333, 0.0576], ["Ga", 0.6671, 0.6676, 0.057], ["Ga", 0.8322, 0.0007, 0.057], ["Ga", 0.6676, 0.1678, 0.0572], ["Ga", 0.8321, 0.4982, 0.057], ["Ga", 0.9975, 0.8338, 0.0588], ["Ga", 0.0007, 0.3323, 0.0568], ["N", 0.0, 0.5, 0.072], ["N", 0.1667, 0.8333, 0.072], ["N", 0.0, 0.0, 0.072], ["N", 0.1667, 0.3333, 0.072], ["N", 0.3333, 0.6667, 0.072], ["N", 0.3333, 0.1667, 0.072], ["N", 0.5, 0.5, 0.072], ["N", 0.6667, 0.8333, 0.072], ["N", 0.5, 0.0, 0.072], ["N", 0.6667, 0.3333, 0.072], ["N", 0.8333, 0.6667, 0.072], ["N", 0.8333, 0.1667, 0.072], ["Ga", 0.0, 0.5, 0.1155], ["Ga", 0.1667, 0.8333, 0.1155], ["Ga", 0.0, 0.0, 0.1155], ["Ga", 0.1667, 0.3333, 0.1155], ["Ga", 0.3333, 0.6667, 0.1155], ["Ga", 0.3333, 0.1667, 0.1155], ["Ga", 0.5, 0.5, 0.1155], ["Ga", 0.6667, 0.8333, 0.1155], ["Ga", 0.5, 0.0, 0.1155], ["Ga", 0.6667, 0.3333, 0.1155], ["Ga", 0.8333, 0.6667, 0.1155], ["Ga", 0.8333, 0.1667, 0.1155], ["N", 0.1667, 0.6667, 0.1297], ["N", 0.3333, 1.0, 0.1297], ["N", 0.1667, 0.1667, 0.1297], ["N", 0.3333, 0.5, 0.1297], ["N", 0.5, 0.8333, 0.1297], ["N", 0.5, 0.3333, 0.1297], ["N", 0.6667, 0.6667, 0.1297], ["N", 0.8333, 1.0, 0.1297], ["N", 0.6667, 0.1667, 0.1297], ["N", 0.8333, 0.5, 0.1297], ["N", 0.0, 0.8333, 0.1297], ["N", 1.0, 0.3333, 0.1297], ["Ga", 0.1667, 0.6667, 0.1732], ["Ga", 0.3333, 1.0, 0.1732], ["Ga", 0.1667, 0.1667, 0.1732], ["Ga", 0.3333, 0.5, 0.1732], ["Ga", 0.5, 0.8333, 0.1732], ["Ga", 0.5, 0.3333, 0.1732], ["Ga", 0.6667, 0.6667, 0.1732], ["Ga", 0.8333, 1.0, 0.1732], ["Ga", 0.6667, 0.1667, 0.1732], ["Ga", 0.8333, 0.5, 0.1732], ["Ga", 0.0, 0.8333, 0.1732], ["Ga", 1.0, 0.3333, 0.1732], ["N", 0.0, 0.5, 0.1874], ["N", 0.1667, 0.8333, 0.1874], ["N", 0.0, 0.0, 0.1874], ["N", 0.1667, 0.3333, 0.1874], ["N", 0.3333, 0.6667, 0.1874], ["N", 0.3333, 0.1667, 0.1874], ["N", 0.5, 0.5, 0.1874], ["N", 0.6667, 0.8333, 0.1874], ["N", 0.5, 0.0, 0.1874], ["N", 0.6667, 0.3333, 0.1874], ["N", 0.8333, 0.6667, 0.1874], ["N", 0.8333, 0.1667, 0.1874], ["Ga", 0.0, 0.5, 0.2309], ["Ga", 0.1667, 0.8333, 0.2309], ["Ga", 0.0, 0.0, 0.2309], ["Ga", 0.1667, 0.3333, 0.2309], ["Ga", 0.3333, 0.6667, 0.2309], ["Ga", 0.3333, 0.1667, 0.2309], ["Ga", 0.5, 0.5, 0.2309], ["Ga", 0.6667, 0.8333, 0.2309], ["Ga", 0.5, 0.0, 0.2309], ["Ga", 0.6667, 0.3333, 0.2309], ["Ga", 0.8333, 0.6667, 0.2309], ["Ga", 0.8333, 0.1667, 0.2309], ["N", 0.1667, 0.6667, 0.2452], ["N", 0.3333, 1.0, 0.2452], ["N", 0.1667, 0.1667, 0.2452], ["N", 0.3333, 0.5, 0.2452], ["N", 0.5, 0.8333, 0.2452], ["N", 0.5, 0.3333, 0.2452], ["N", 0.6667, 0.6667, 0.2452], ["N", 0.8333, 1.0, 0.2452], ["N", 0.6667, 0.1667, 0.2452], ["N", 0.8333, 0.5, 0.2452], ["N", 0.0, 0.8333, 0.2452], ["N", 1.0, 0.3333, 0.2452], ["H", 0.3333, 1.0, 0.2678], ["H", 0.1667, 0.1667, 0.2678], ["H", 0.3333, 0.5, 0.2678], ["H", 0.5, 0.8333, 0.2678], ["H", 0.6667, 0.6667, 0.2678], ["H", 0.6667, 0.1667, 0.2678], ["H", 0.8333, 0.5, 0.2678], ["H", 0.0, 0.8333, 0.2678], ["H", 1.0, 0.3333, 0.2678], ["O", 0.024, 0.093, 0.721], ["O", 0.508, 0.9953, 0.9607], ["O", 0.8324, 0.7848, 0.7858], ["Zr", 0.8314, 0.3422, 0.6916], ["O", 0.1962, 0.4986, 0.9039], ["O", 0.1668, 0.4935, 0.7836], ["O", 0.3482, 0.2916, 0.7768], ["O", 0.2307, 0.0762, 0.9016], ["O", 0.7162, 0.8649, 0.6662], ["O", 0.9849, 0.5909, 0.7813], ["Zr", 0.8685, 0.4226, 0.8107], ["Zr", 0.0346, 0.7737, 0.8057], ["O", 0.8063, 0.1754, 0.7181], ["N", 0.3272, 0.1116, 0.7198], ["Zr", 0.3142, 0.9705, 0.7499], ["O", 0.66, 0.2814, 0.824], ["La", 0.6928, 0.1778, 0.8683], ["Zr", 0.3528, 0.8107, 0.6894], ["O", 0.335, 0.7591, 0.7621], ["O", 0.2226, 0.8101, 0.8111], ["O", 0.0103, 0.0313, 0.6655], ["O", 0.5194, 0.5559, 0.6655], ["Zr", 0.8763, 0.6101, 0.8697], ["O", 0.5438, 0.1731, 0.9054], ["Zr", 0.4861, 0.1368, 0.6891], ["Zr", 0.4768, 0.2718, 0.8098], ["N", 0.9205, 0.2805, 0.83], ["O", 0.4198, 0.3892, 0.9051], ["O", 0.1812, 0.4854, 0.723], ["Zr", 0.4987, 0.8636, 0.9318], ["O", 0.3312, 0.6545, 0.9562], ["O", 0.8279, 0.5983, 0.8243], ["Zr", 0.6541, 0.1471, 0.7509], ["O", 0.6051, 0.3239, 0.9585], ["O", 0.0081, 0.5362, 0.8477], ["Zr", 0.9314, 0.9092, 0.7515], ["O", 0.8234, 0.2685, 0.7772], ["O", 0.7466, 0.001, 0.8418], ["Zr", 0.1503, 0.0648, 0.8615], ["O", 0.8237, 0.6585, 0.6655], ["La", 0.7103, 0.6906, 0.9333], ["O", 0.6537, 0.987, 0.7755], ["Zr", 0.6505, 0.6233, 0.8046], ["O", 0.0877, 0.2022, 0.8696], ["Zr", 0.3339, 0.4747, 0.9349], ["O", 0.2943, 0.8269, 0.9219], ["Zr", 0.997, 0.6835, 0.6915], ["O", 0.7223, 0.6576, 0.8807], ["O", 0.6633, 0.3023, 0.665], ["Zr", 0.4314, 0.226, 0.927], ["O", 0.3441, 0.1593, 0.662], ["O", 0.1827, 0.7722, 0.7203], ["La", 0.8077, 0.3752, 0.9333], ["O", 0.5049, 0.5205, 0.9602], ["O", 0.5231, 0.4443, 0.8338], ["Zr", 0.8297, 0.1052, 0.8037], ["O", 0.9827, 0.9805, 0.9598], ["O", 0.8732, 0.6725, 0.9599], ["O", 0.967, 0.5027, 0.664], ["O", 0.524, 0.6694, 0.7777], ["Zr", 0.3318, 0.5001, 0.6914], ["La", 0.1042, 0.8983, 0.9343], ["Zr", 0.8527, 0.0415, 0.6915], ["O", 0.9029, 0.7721, 0.7162], ["O", 0.5893, 0.5397, 0.7223], ["O", 0.0277, 0.8644, 0.8465], ["O", 0.7429, 0.8769, 0.7255], ["O", 0.9707, 0.0817, 0.7812], ["O", 0.3022, 0.1015, 0.9602], ["Zr", 0.0667, 0.3788, 0.8624], ["O", 0.911, 0.2904, 0.8954], ["La", 0.9702, 0.1441, 0.9255], ["O", 0.1638, 0.8075, 0.6648], ["La", 0.156, 0.3013, 0.7606], ["N", 0.1831, 0.3179, 0.9557], ["O", 0.2802, 0.4941, 0.8483], ["Zr", 0.6922, 0.6938, 0.6941], ["N", 0.4858, 0.9784, 0.7251], ["O", 0.5121, 0.6874, 0.9023], ["O", 0.8753, 0.919, 0.9002], ["O", 0.8529, 0.1908, 0.6638], ["La", 0.3383, 0.6788, 0.813], ["Zr", 0.701, 0.8501, 0.873], ["O", 0.3182, 0.3425, 0.7193], ["O", 0.1047, 0.9046, 0.7671], ["Zr", 0.4673, 0.5353, 0.8661], ["Zr", 0.4928, 0.3507, 0.7422], ["O", 0.4682, 0.7168, 0.7081], ["O", 0.3021, 0.6411, 0.663], ["N", 0.5732, 0.705, 0.8388], ["O", 0.009, 0.6671, 0.9067], ["O", 0.8391, 0.2002, 0.958], ["O", 0.3129, 0.1446, 0.8354], ["O", 0.635, 0.2869, 0.7215], ["O", 0.4801, 0.1383, 0.7731], ["N", 0.473, 0.976, 0.6644], ["Zr", 0.1554, 0.6272, 0.9257], ["Zr", 0.5355, 0.8112, 0.7482], ["O", 0.6322, 0.9644, 0.8974], ["O", 0.6407, 0.8335, 0.958], ["O", 0.9409, 0.5149, 0.7194], ["O", 0.6138, 0.4438, 0.7792], ["Zr", 0.1979, 0.1655, 0.6899], ["Zr", 0.1284, 0.5962, 0.75], ["O", 0.7617, 0.4253, 0.8855], ["O", 0.0265, 0.5227, 0.9595], ["N", 0.2057, 0.3313, 0.6663]]}, "definitions": "The barrier for holes is the channel's valence edge less the insulator's, and that for electrons is the insulator's conduction edge less the channel's. By our own rule, the glass's valence edge passes over one filled level for every 20 anions, which in oxides usually puts it 0.2 to 0.7 eV under the highest, and with nitrogen can put it further. Its conduction edge passes over up to as many empty levels that are spread over fewer than ten atoms.", "run_times": ["r²SCAN and HSE06 on the channel's crystal (4 atoms): 11 s on 16 vCPUs (Intel Xeon).", "melt, quench and vibrations of the glass with PET-MAD, 6 runs (98 atoms): 2,996 to 3,980 s each on 4 vCPUs (AMD EPYC).", "r²SCAN relaxation of the glass in the DFT code, 6 runs (98 atoms): 224 to 874 s each on 16 vCPUs (Intel Xeon).", "levels of the glass in the DFT code, once with HSE06 and twice with dielectric-dependent PBE0, 6 runs (98 atoms): 295 to 595 s each on 16 vCPUs (Intel Xeon).", "melt and quench of the insulator on the channel with PET-MAD, 10 runs (275 atoms): 1,145 to 1,849 s each on 16 vCPUs (AMD EPYC).", "r²SCAN relaxation of the stack in the DFT code, 10 runs (365 atoms): 373 to 1,210 s each on 16 vCPUs (Intel Xeon)."]}